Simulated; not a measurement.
{"formula": "Ba7Sb3O2", "space_group": "I4/mmm", "property": "relaxed structure and formation energy", "method": {"name": "r²SCAN+rVV10", "program": "dft"}, "notes": ["A learned potential took the relaxation's first steps, and DFT finished it. No distortion of lower symmetry was looked for, except any that an order of spins or orbitals brings, so the crystal may be unstable against one.", "The values with spin–orbit coupling rest on a further run, with no atom moved. All the others leave it out.", "The hull is built from a list of measured and predicted phases of these elements, in the same method. Most of those were relaxed by a learned potential and then loosely by DFT, which in a few left the potential's cell as it was.", "The states at the Fermi level are averaged over about 0.1 eV.", "A label such as Ba1 counts that element's sites, in the structure's order.", "The formation energy is relative to bcc Ba, rhombohedral Sb and O₂ molecules.", "Our list of phases has no other structure of this formula, so none was compared."], "structure": {"cell": {"a": 5.317, "c": 28.766}, "sites": [["Ba", "2a", 0, 0, 0], ["Ba", "4e", 0, 0, 0.2005], ["Ba", "8g", 0, 0.5, 0.0954], ["Sb", "2b", 0, 0, 0.5], ["Sb", "4e", 0, 0, 0.3214], ["O", "4e", 0, 0, 0.0945]], "relaxed_in": "r²SCAN+rVV10", "before_relaxation": {"source": "a calculated one from the Alexandria database", "space_group": "I4/mmm", "cell": {"a": 5.392, "c": 29.358}, "sites": [["Ba", "2a", 0, 0, 0], ["Ba", "4e", 0, 0, 0.2024], ["Ba", "8g", 0, 0.5, 0.0964], ["Sb", "2b", 0, 0, 0.5], ["Sb", "4e", 0, 0, 0.3215], ["O", "4e", 0, 0, 0.0931]]}}, "values": {"formation_energy_eV_per_atom": -1.806, "energy_above_hull_meV_per_atom": 17, "cohesive_energy_eV_per_atom": 4.28, "band_gap_eV": 0.0, "states_at_fermi_level_per_eV_per_atom": 0.4, "unenhanced_sommerfeld_coefficient_mJ_per_K2_per_mol_of_atoms": 0.94, "density_g_per_cm3": 5.55, "volume_Å3_per_atom": 33.89, "magnetic_order": "none", "formation_energy_with_spin_orbit_eV_per_atom": -1.807, "band_gap_with_spin_orbit_eV": 0.0, "states_at_fermi_level_with_spin_orbit_per_eV_per_atom": 0.4, "dimensions_of_bonding": 3, "is_polar": false, "nearest_neighbours_Å": {"Ba–O": 2.66, "Ba–Sb": 3.48}, "neighbours": {"Ba1": "2 O at 2.72 Å (180° apart) and 4 Sb at 3.76 Å", "Ba2": "1 O at 3.05 Å and 5 Sb (1 at 3.48 and 4 at 3.81 Å)", "Ba3": "2 O at 2.66 Å (179° apart), 4 Sb (2 at 3.58 and 2 at 3.82 Å) and 6 Ba (4 at 3.76 and 2 at 3.82 Å)", "Sb1": "12 Ba (4 at 3.76 and 8 at 3.82 Å) [cuboctahedron]", "Sb2": "9 Ba (1 at 3.48, 4 at 3.58 and 4 at 3.81 Å)", "O": "6 Ba (4 at 2.66, 1 at 2.72 and 1 at 3.05 Å) [OBa₆ octahedron, uneven bonds]"}, "lowest_mixture_of_other_formulas": [{"formula": "Ba4Sb2O", "space_group": "I4mm", "share_of_atoms": 0.875, "formation_energy_eV_per_atom": -1.814, "structure_is_by_analogy": true}, {"formula": "BaO", "space_group": "Fm-3m", "share_of_atoms": 0.083, "formation_energy_eV_per_atom": -2.831, "structure_is_from": "the Materials Project"}, {"formula": "Ba", "share_of_atoms": 0.042}], "energy_above_that_mixture_meV_per_atom": 17}, "notes_on_the_results": {"notes": ["The relaxed crystal is itself among the listed phases, one from Alexandria.", "No moments survive from a start with parallel spins."], "on_the_method": {"known_error": "On compounds with a large volume per atom in our tests, it missed measured formation enthalpies by 0.06 eV per atom and volumes by 1.7% on average. Its competing phases and elements may have used any of our builds. Put on one zero, their energies agreed within 0.13 meV per atom in nine of ten, but about one magnetic run in fifty ended in another state."}}, "run_times": {"relaxation_and_ground_state": ["The learned potential PET-MAD, first guess at the structure, which DFT may not use (12 atoms): 14 s on 4 vCPUs (AMD EPYC).", "r²SCAN+rVV10 single point, 2 runs (12 atoms): 14 s (128 k-points, light settings) and 18 s (25 k-points, spin-polarised) on 4 vCPUs (AMD EPYC).", "r²SCAN+rVV10 single point, 2 runs (12 atoms): 8 s (128 k-points, spin-polarised, light settings) and 9 s (256 k-points) on 16 vCPUs (AMD EPYC).", "r²SCAN+rVV10 relaxation (12 atoms, 100 k-points, 5 steps): 12 s on 16 vCPUs (AMD EPYC).", "r²SCAN+rVV10 single point with band energies (12 atoms, 128 k-points, bands at 91 k-points): 25 s on 16 vCPUs (AMD EPYC).", "r²SCAN+rVV10 single point with density of states (12 atoms, 49 k-points, 392-point k-mesh for the density of states): 7 s on 16 vCPUs (AMD EPYC).", "r²SCAN+rVV10+SOC single point with density of states (12 atoms, 49 k-points, 392-point k-mesh for the density of states): 28 s on 16 vCPUs (AMD EPYC).", "Together these used 27 vCPU-minutes."]}}